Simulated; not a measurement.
{"property": "charge levels of a point defect", "host": "crystalline InGaZnO₄, with Ga and Zn ordered in rows", "formula": "InGaZnO4", "space_group": "P2/m", "defect": "Mg on a site of Zn", "symbol": "Mg_Zn", "method": "The defects' values and the gaps are calculated by DFT, and not measured. The main ones are the hybrid HSE06's, with PBE0's and r²SCAN's beside them where those were obtained. The program is the DFT code, a plane-wave PAW code, at 420 eV, with one mean-value k-point in each supercell. In every functional the cell is held at r²SCAN's lattice, and the host's sites and the distances between them are r²SCAN's. At each charge r²SCAN relaxed many starts in the small cell (sites, bonds made or broken, spins and random moves), and the best of those in the main cell. HSE06 then relaxed the best few at the charges that might be stable, with further starts where a carrier might settle on one atom. PBE0, whose gap is wider, relaxed HSE06's lowest states again. Charged cells have Kumagai and Oba's correction (Phys. Rev. B 89, 195205), by our own code, with the static permittivity. Band edges are the perfect crystal's in the same functional, a hybrid's from a coarse mesh plus r²SCAN's change to a fine one, and they aren't shifted to the measured gap. As a check of the size, r²SCAN's lowest structures were relaxed again in the large cell. There is no spin–orbit coupling, dispersion term or vibrational energy. Each run's spin is collinear and fixed. Open shells with no net spin were tried only on dangling bonds in a covalent crystal, or where some moments had turned over by themselves. Holes on separate anions were mostly tried only with parallel spins, so their net spin is undecided.", "known_error": "Against 60 measured levels of pairs, most of them in Si and none a deep one in an oxide, this method's HSE06 missed by 0.09 eV on average and by at most 0.42, so close levels or spins may be in the wrong order, and 14 of the 60 came out metastable or at or beyond a band's edge. Against 18 measured binding energies HSE06 missed by 0.21 eV on average and by at most 0.74, nearly always binding too strongly. Other functionals' values weren't checked against measurements. Levels in wide-gap oxides and nitrides are probably less sure, since they move with the share of exact exchange. The large cell moved about 95% of r²SCAN's levels and bindings by 0.09 eV or less, though it tends to move a layered host's further. Searching 61 defects again, with three times the random moves, found a lower state in HSE06 for 5 of them, by 0.2 to 0.5 eV, and at 7 of 183 stable charges.", "definitions": "Each charge has the lowest sites, shape and spin that were found for it, so a level may join states on unlike sites. Levels are thermodynamic. Stable charges, structures and unlabelled values are HSE06's. A level at or just beyond an edge is of a localised state, and may lie inside the real gap, above all where HSE06's is too narrow. Another functional's values are for the same charges, from its own valence band, and may lie outside its own gap. They're left out where no such state was obtained in it, or its lowest isn't counted. A state isn't counted if a carrier has over 30% of its weight spread on the far half of the atoms, so shallow, hydrogen-like levels are missing, and such a donor or acceptor shows as charged across the gap. Nor is one in which the host breaks down at an extreme charge, by joining its anions with more holes than the parts bring or by further atoms leaving their sites, though most that have a milder charge's shape do count, as do most pairs with v_O at +2. Such states weren't searched in full. A state's energy is its cell's less the perfect cell's, with its electrons exchanged at the valence band's top and no reservoir for its atoms. Its nearest atoms are in Å from its middle. An atom's moment is the spin in its share of the cell, which can be a neighbour's dangling bond's. A small v is a vacancy.", "notes_with_values_in_HSE06_unless_they_name_another_method": [], "band_gap_eV": {"HSE06": 2.98, "PBE0": 3.68, "r2SCAN": 1.78}, "stable_charges_in_HSE06": [0], "charge_transition_levels": [], "states": [{"method": "HSE06", "charge": 1, "stable_for_fermi_levels_eV": null, "net_spin_μB": 1, "structure": "One Mg lies on a 5-fold site of Zn, with 5 O at 1.97 to 2.21 Å. Its largest moments, in μB, are 0.39 on O.", "energy_eV": {"HSE06": 1392.345}, "of_which_Kumagai_Oba_correction_eV": 0.101}, {"method": "HSE06", "charge": 0, "stable_for_fermi_levels_eV": [0.0, 2.98], "net_spin_μB": 0, "structure": "One Mg lies on a 5-fold site of Zn, with 5 O at 1.97 to 2.22 Å.", "energy_eV": {"HSE06": 1392.279}, "of_which_Kumagai_Oba_correction_eV": 0, "nearest_atoms": ["Mg 0.00 0.00 0.00", "O 0.07 1.94 0.32", "O 1.72 -0.92 0.32", "O -1.72 -0.99 0.20", "O -0.02 -0.01 -2.00", "O 0.07 0.04 2.22"]}], "search": {"charges_tried": [-2, -1, 0, 1], "r2SCAN_relaxations_in_the_small_cell": 137, "r2SCAN_relaxations_in_the_main_cell": 5, "HSE06_relaxations": 5}, "host_crystal": {"lattice": "relaxed in r²SCAN", "primitive_cell_Å": ["6.6339 0.0247 0.0277", "-1.6478 2.8541 0.0000", "1.6985 0.9806 8.6079"], "atoms_Å": ["Ga 1.6543 2.8578 0.0470", "In 1.6927 2.8800 5.5759", "Ga 0.0327 1.9216 2.4968", "O 1.6350 2.8467 2.2002", "O 0.0520 1.9327 0.3436", "O 6.6606 1.9428 4.4664", "O 5.0066 0.9878 6.7130", "Zn 1.6929 0.9774 8.5639", "In 5.0097 2.8923 5.5897", "Zn 3.3403 1.9285 2.5878", "O 5.0529 2.9173 2.3209", "O 3.2680 1.8868 0.2505", "O 3.3670 1.9440 4.5695", "O 1.6662 0.9620 6.5822"], "static_permittivity_in_r2SCAN_xx_yy_zz": [9.2, 9.1, 17.2], "supercells": {"small": {"atoms": 84, "nearest_image_Å": 9.9}, "main": {"atoms": 168, "nearest_image_Å": 13.2, "matrix": [[-2, -3, 1], [0, 3, -1], [-1, -3, -1]], "k_point": [0.147, 0.187, -0.292]}, "large": {"atoms": 336, "nearest_image_Å": 17.3}}}, "run_times": ["search of many r²SCAN relaxations, four at a time, in the small cell, 4 runs (84 atoms): 403 to 1,029 s each on 16 vCPUs (AMD EPYC).", "r²SCAN relaxation, in the main cell, 6 runs: 82 to 173 s each on 8 vCPUs (AMD EPYC).", "HSE06 band edges, in the primitive cell (14 atoms): 20 s on 32 vCPUs (AMD EPYC).", "r²SCAN band edges, in the primitive cell, 2 runs (14 atoms): 8 to 75 s each on 32 vCPUs (AMD EPYC).", "HSE06 relaxation, in the main cell, 6 runs: 7 to 26 s each on one H100.", "r²SCAN relaxation, in the large cell: 64 s on 32 vCPUs (AMD EPYC).", "r²SCAN relaxation, in the large cell: 7 s on one H100.", "PBE0 relaxation, in the main cell, 3 runs: 7 to 15 s each on one H100.", "PBE0 band edges, in the primitive cell (14 atoms): 19 s on 32 vCPUs (AMD EPYC)."]}